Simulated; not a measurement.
{"step": "Hf(HI)(NH)I3* → Hf(NH)I3* + HI*", "face": "HfN(100)", "about": "Part of a network of reactions for the thermal atomic layer deposition of HfN on itself. The slab was cut from the crystal at rev-vdW-DF2's lattice (a = 4.529 Å), and is 6.9 Å thick, with its lowest 50% of atoms held and Hf and N outermost. In rev-vdW-DF2 it had the lowest surface energy of 6 endings with the film's own formula, of 6 low-index faces that aren't polar, each in its smallest cell. In rev-vdW-DF2's tests of this slab with Cl, CO and an adatom, a finer k-mesh than the energies' moved an energy of adsorption by up to 0.02 eV (1.1%), a wider cell (where the site was the same) by 0.01 eV (0.6%), and more held layers by 0.07 eV (3.0%), where the percentages are of those energies' mean size. Its low work function can bring the program's warning of density in the vacuum, but 7.5 Å more vacuum moved the energies of NH₃, NH₂ and Br by at most 0.001 eV (0.1% of their binding). Vibrations are taken on a rigid slab, so by the reduced mass the stretch of a bond to one of its N, other than H's, can be a quarter or more too low.", "method": "Plane-wave PAW DFT in our DFT code. rev-vdW-DF2 made the structures and vibrations, from starts that learned potentials proposed, and r²SCAN+rVV10, optB88-vdW and RPBE are single points on those structures. optB88-vdW is close kin to rev-vdW-DF2, so their agreement shows little, and RPBE has no dispersion, so it binds large fragments too weakly. A star marks what is adsorbed. Each fragment is alone in its cell on a clean face, where a film that grows is crowded and rough. Energies are electronic, with no zero-point energy unless they say so. The slab is Hf40N40, with its lowest 40 atoms held, in a cell of 1.03 nm² by 25 Å, with a dipole correction. Its k-mesh is 2×2 shifted for structures and 3×3 for energies, which are extrapolated from a Gaussian smearing of 0.2 eV. Each energy had a search for lower electronic states. rev-vdW-DF2's also tested for a magnet, and the other methods have spin only where it found one. Wavenumbers are with the slab held still, so by the reduced mass the stretch of a bond to one of its atoms is too low, by up to about half where that atom is much the lighter. Reactants and products are each at their lowest found, and apart, from runs that aren't among those timed here. Atoms count as bonded within 1.22 times the sum of their covalent radii plus 0.1 Å, and hollows of different stacking aren't told apart.", "search": "The learned potential PET-MAD began 18 scans and 40 guesses with the bonds half made, and refined the lowest, which it also tried at 24 other places. Another learned potential climbed from 32 copies of the lowest tops. DFT tried 1 of the lowest paths, and a lower one may exist. Moves between sites and conformers are taken to be faster than the step. One calculator jumped between all these structures, which is the likely cause of any warning on its trajectory's energy.", "known_errors": ["Against 15 barriers of small molecules on Ru, Rh, Ir and NiAl, derived from measurements (three are those of functionals that match molecular beams, one of them RPBE), the mean absolute error was 0.41 eV (46% of the mean size) in rev-vdW-DF2, 0.50 (55%) in r²SCAN+rVV10, 0.35 (39%) in optB88-vdW and 0.16 (18%) in RPBE. On average rev-vdW-DF2 put the 7 from the gas 0.56 eV (77%) too low, the 5 splittings on the surface 0.29 eV (31%) too low and the 3 recombinations 0.28 eV (22%) too high. In rev-vdW-DF2, 29 differences between them of over 0.2 eV (0.87 on average) were 58% off, and 86% had the right sign. So rev-vdW-DF2 missed our pass mark (0.2 eV and 25%, with differences under 50% off and 85% right in sign). RPBE met it. Trends between faces are barely tested. No measured case had a halogen, a precursor or a large ligand, or was on Mo or a silicide.", "In all 26 whole reactions that were checked against tabulated enthalpies (of metal halides, carbonyls and RuO₄), all four methods put the way from the gaseous precursor to the film too far uphill, by a mean 1.6 to 1.9 eV a molecule (47% to 57% of the mean size). Their spread doesn't show this error, and how it's shared among the steps is unknown.", "A random 162 steps were searched again on PET-MAD alone, about three times as hard and from another seed. In rev-vdW-DF2 its top was over 0.1 eV lower (about 14% of a typical barrier) in 24, and that much higher in 11. Only 10 of the lower ones were converged saddles that lead to the products, and those were at most 0.5 eV lower.", "As a test of the program alone, VASP made r²SCAN+rVV10 single points on the same structures for 1099 steps of smaller fragments without spin. Its barriers differed from our DFT code's by a mean 0.004 eV (0.6% of their mean size), and by at most 0.03."], "outcome": "The top is a saddle that was converged on DFT's forces, with a negative curvature along its mode. DFT relaxations from its two sides gave the structures before and after it. Those could stop at 0.05 eV/Å, so either may be a shelf and no true minimum.", "top_above_the_reactants_eV": {"rev-vdW-DF2": 0.19, "r²SCAN+rVV10": 0.23, "optB88-vdW": 0.19, "RPBE": 0.02, "range": "0.21 eV, 133% of their mean size (0.04 eV without RPBE)"}, "rates": {"about": "By transition-state theory, at kT/h over the highest in free energy of the top and the two sides, with no tunnelling, diffusion or count of equivalent paths. Where two fragments meet, a constant is per site, and is to be multiplied by both coverages. The adsorbate's atoms vibrate harmonically on a rigid slab, with imaginary modes and those under 50 cm⁻¹ raised to that, which understates the entropy of what is loosely bound.", "°C": [200, 300, 400], "forward": {"rev-vdW-DF2_zero_point_change_to_the_top_eV": -0.01, "rev-vdW-DF2_prefactor_over_the_top_at_300_°C_per_s": "2.3e+12", "log10_rate_constant_per_s": {"rev-vdW-DF2": [10.5, 10.8, 11.1], "r²SCAN+rVV10": [10.0, 10.5, 10.8], "optB88-vdW": [10.4, 10.8, 11.0], "RPBE": [12.2, 12.3, 12.3], "range": [2.2, 1.8, 1.5], "range_without_RPBE": [0.5, 0.3, 0.3]}}}, "in_rev-vdW-DF2": {"apart": {"Hf(HI)(NH)I3*": "Hf to 4 Hf and 1 N; I to 1 Hf (×3); N to 1 Hf", "Hf(NH)I3*": "Hf to 4 Hf and 1 N; I to 1 Hf (×3); N to 1 Hf"}, "along_the_path": {"before": {"eV_against_the_top_on_the_structures_mesh": -0.18, "parting_Hf1–I2_Å": 3.19, "bonded": "Hf to 4 Hf and 1 N; I to 1 Hf (×3); N to 1 Hf"}, "top": {"eV_against_the_top_on_the_structures_mesh": 0.0, "parting_Hf1–I2_Å": 4.37, "bonded": "Hf to 4 Hf and 1 N; I to 1 Hf (×3); N to 1 Hf"}, "after": {"eV_against_the_top_on_the_structures_mesh": -0.06, "parting_Hf1–I2_Å": 4.94, "bonded": "Hf to 4 Hf and 1 N; I to 1 Hf (×3); N to 1 Hf"}}, "at_the_top": {"bonds_to_the_slab_Å": {"Hf1–N(s)": [2.13], "Hf1–Hf(s)": [3.08, 3.26, 3.27, 3.32], "I4–Hf(s)": [2.99], "I5–Hf(s)": [3.0], "I6–Hf(s)": [2.98], "N7–Hf(s)": [2.11]}, "own_bonds_Å": {"I2–H3": 1.64, "Hf1–I4": 2.88, "Hf1–I5": 2.91, "Hf1–I6": 3.0, "Hf1–N7": 1.98, "N7–H8": 1.02}, "bader_charge_e": -1.07, "bader_charges_e": {"Hf1": 1.84, "I2": 0.01, "H3": -0.04, "I4": -0.59, "I5": -0.59, "I6": -0.63, "N7": -1.43, "H8": 0.36}, "work_function_eV": {"clean": 2.87, "with_it": 3.85}, "d_band_centre_of_the_bonded_atoms_when_clean_eV": 1.44, "largest_move_of_a_slab_atom_Å": 0.24, "wavenumbers_cm-1": "10i 18 29 31 41 48 64 72 83 87 92 114 119 148 169 177 192 220 458 470 612 634 2085 3415", "structure_Å": "Hf1 0.00 0.00 2.24; I2 -2.28 0.38 5.95; H3 -2.23 -0.86 4.88; I4 1.31 2.48 2.91; I5 -1.16 -2.57 2.92; I6 2.62 -1.30 2.93; N7 -1.77 0.87 2.19; H8 -2.41 1.22 2.91; Hf(s) -1.98 0.98 0.10; Hf(s) 1.16 2.03 -0.04; Hf(s) 2.18 -1.10 -0.02; Hf(s) -0.93 -2.16 -0.04; N(s) 0.09 -0.05 0.10"}}, "notes": ["HI* has no energy, as it relaxed to H* + I*."], "doubts": ["Some of these results are doubtful; see the notes after them."], "notes_on_the_results": {"doubts": ["No minimum was found for HI on this face, so the barrier leaves out the products. With HI as a gas they lie 0.38 eV above the reactants in rev-vdW-DF2, and 0.19 eV above this top, so freeing it takes at least that much more."]}, "run_times": ["a search for a fragment's poses with the learned potential PET-MAD (88 atoms): 570 s on 16 vCPUs (AMD EPYC).", "a search for a step's saddles with the learned potential PET-MAD (88 atoms): 1,893 s on 16 vCPUs (AMD EPYC).", "rev-vdW-DF2 search for a saddle and its ends in our DFT code, with the learned potential PET-MAD choosing the steps (88 atoms): 2,859 s on 16 vCPUs (Intel Xeon).", "rev-vdW-DF2 relaxation of a slab in our DFT code (80 atoms): 41 s on 16 vCPUs (AMD EPYC).", "rev-vdW-DF2 single point on a slab in our DFT code, with a search for lower electronic states, 3 runs (80 to 88 atoms): 50 to 641 s each on 16 vCPUs (AMD EPYC, Intel Xeon).", "r²SCAN+rVV10 single point on a slab in our DFT code, with a search for lower electronic states, 2 runs (80 to 88 atoms): 185 to 247 s each on 16 vCPUs (AMD EPYC).", "optB88-vdW single point on a slab in our DFT code, with a search for lower electronic states, 2 runs (80 to 88 atoms): 68 to 85 s each on 16 vCPUs (AMD EPYC).", "RPBE single point on a slab in our DFT code, with a search for lower electronic states, 2 runs (80 to 88 atoms): 60 to 109 s each on 16 vCPUs (AMD EPYC).", "searches for saddles and their ends with a learned potential, and not DFT (88 atoms): 41 s on one shared H100.", "rev-vdW-DF2 force constants of an adsorbate by finite differences in our DFT code, 2 runs (88 atoms): 663 to 964 s each on 16 vCPUs (AMD EPYC, Intel Xeon)."]}